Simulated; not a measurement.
{"formula": "Mg5HfAu6", "space_group": "Immm", "property": "plasma frequency and Fermi velocity", "method": {"name": "r²SCAN", "program": "The DFT code and BoltzTraP2 26.3.1", "known_error": "In our tests on 28 metals, its plasma frequencies missed the measured ones by 13% in the median and were mostly too high, most of all in the magnets Fe and FeSn, at 1.7 and 2.6 times the measured."}, "notes": ["BoltzTraP2 interpolated the bands from 5699 irreducible k-points. The sums over the Fermi surface are at 300 K, without spin–orbit coupling. The plasma frequency is Drude's, unscreened. All electrons are taken to have one mean free path λ, which isn't calculated. Correlations that make electrons heavier are left out."], "values": {"plasma_frequency_eV": 5.49, "rms_fermi_velocity_1e5_m_per_s": 7.89, "resistivity_times_mean_free_path_1e-16_ohm_m2": 13.7, "lowest_plasma_frequency_eV": 4.62, "highest_plasma_frequency_eV": 6.3, "resistivity_times_mean_free_path_along_best_axis_1e-16_ohm_m2": 10.9, "resistivity_times_mean_free_path_along_worst_axis_1e-16_ohm_m2": 17.8}, "structure": {"cell": {"a": 4.669, "b": 6.595, "c": 14.016}, "sites": [["Mg", "2a", 0, 0, 0], ["Mg", "4i", 0, 0, 0.3301], ["Mg", "4j", 0.5, 0, 0.167], ["Hf", "2d", 0.5, 0, 0.5], ["Au", "4h", 0, 0.2426, 0.5], ["Au", "8l", 0, 0.2494, 0.1638]], "relaxed_in": "r²SCAN", "starting_structure": "a calculated one from the Alexandria database"}, "ground_state": {"method": "r²SCAN", "program": "dft", "energy_above_hull_meV_per_atom": 20, "magnetic_order": "none"}, "notes_on_the_results": {"notes": ["The plasma frequency is 6.30 eV along b, 5.44 along a and 4.62 along c, with a root mean square of 5.49. On their own k-mesh, these sums have 0.33 states per eV and atom at the Fermi level.", "The resistivity times λ is 10.9 × 10⁻¹⁶ Ω m² along b, 14.0 along a and 17.8 along c, with a harmonic mean of 13.7.", "The remaining notes are on the crystal's structure and ground state.", "The crystal's relaxation began in space group C2/m with 12 atoms in the primitive cell, and ended within 0.03 Å of the higher symmetry of space group Immm."]}, "run_times": {"this_property": ["r²SCAN single point with band energies, 16 runs (12 atoms, 192 k-points): from 13 s (bands at 95 k-points) to 40 s (bands at 950 k-points) on 16 vCPUs (AMD EPYC), summing to 7.7 min.", "BoltzTraP2, band interpolation and Boltzmann transport, 4 runs (12 atoms, 7 bands): from 8 s (95 irreducible k-points) to 33 s (2,130 irreducible k-points) on 4 vCPUs (AMD EPYC), summing to 65 s.", "BoltzTraP2, band interpolation and Boltzmann transport (12 atoms, 7 bands, 5,699 irreducible k-points): 83 s on 32 vCPUs (AMD EPYC).", "Together these used 2.9 vCPU-hours."]}}